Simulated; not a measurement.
{"title": "Si(SiH₃)₄(g) + H* → Si(SiH₃)₃* + SiH₄(g), at a surface Ge atom on H-covered Ge(110)", "sort": "exchange with a surface group", "process": "epitaxy on Ge from the vapour, or its doping, pretreatment or contamination", "equation": "Si(SiH₃)₄(g) + H* → Si(SiH₃)₃* + SiH₄(g)", "surface": "H-covered Ge(110): unreconstructed. Each dangling bond bears H. The site is a surface Ge atom. In the equation, * marks a group on the surface.", "molecules": ["neopentasilane"], "series": [{"series": "exchange with a surface group, as the reaction changes (crystal: Ge; face: (110); cover of the other sites: H; at a surface Ge atom)", "what_changes": "the reaction", "here": "Si(SiH₃)₄(g) + H* → Si(SiH₃)₃* + SiH₄(g)"}, {"series": "exchange with a surface group, as the crystal changes (reaction: Si(SiH₃)₄(g) + H* → Si(SiH₃)₃* + SiH₄(g); face: (110); cover of the other sites: H)", "what_changes": "the crystal", "here": "Ge, at a surface Ge atom"}, {"series": "exchange with a surface group, as the face changes (reaction: Si(SiH₃)₄(g) + H* → Si(SiH₃)₃* + SiH₄(g); crystal: Ge; cover of the other sites: H; at a surface Ge atom)", "what_changes": "the face", "here": "(110)"}], "method": {"slab": "The slab has 5 atomic layers, and was built at the bulk's r²SCAN+rVV10 lattice constants. Its lowest layer is held, as is the underside's ending of H. The top's reconstruction and cover were chosen, and weren't tested against others. For this record DFT relaxed all but the 24 held atoms of the slab's 84 (Ge₆₀H₂₄), in a periodic cell of 12.00 by 11.31 Å at 90° (1.36 nm²) that is 30 Å high.", "dft": "Plane-wave PAW DFT in our DFT code, with a cutoff of 510 eV (around which the plane waves fade out), a 2×2 mesh of k-points shifted from Γ by 0.5 and 0.5 of a step, Gaussian smearing of 0.02 eV and a dipole correction. Each gas is one molecule in a box, at the same cutoff. Structures were converged on r²SCAN+rVV10's own forces, to 0.03 eV/Å unless a doubt says otherwise, by our optimiser, in which a learned potential only chooses the next point. Each energy is then a single point with a search for lower electronic states, magnetic ones included. The values in HSE06-D3(BJ), rev-vdW-DF2, RPBE and ωB97M-V are such single points on r²SCAN+rVV10's structures, and not those methods' own minima or saddles. RPBE has no dispersion term, so can put a state that dispersion binds, as it does a large adsorbed molecule, far too high.", "search": "Paths were searched with the potential PET-MAD (PET-MAD-S 1.6, learned from r²SCAN without spin), with D3(BJ) added. From 1 choice of reacting atoms it relaxed 322 poses with the bonds half made, tried to climb from 40 of them to saddles, and drove the bonds from 30 other starts, and found 7 paths, repeats included. One of the lowest paths was then tried in DFT. A path, or another reaction altogether, may exist.", "warnings": "The optimiser's points go through the program's interface for dynamics, which can warn of a trajectory's energy whenever the search jumps to an unrelated structure. A real change of electronic state at a given structure shows against its single point, and is then listed as a doubt."}, "known_errors": ["This sort of step hasn't been checked against measurements. Where 17 of our saddles' energies from the gas were set against experiments, mostly for small molecules on silicon and metals, r²SCAN+rVV10 was off by 0.38 eV on average (70% of their mean size), and too low in 16. On the same structures the error was 0.30 eV (55%) in rev-vdW-DF2, 0.28 eV (51%) in RPBE.", "In 94 random steps of this kind, a second search with two to four times the tries found a path more than 0.1 eV lower, or one with no barrier, in 6, where barriers averaged 1.0 eV. Six slower ones hadn't ended, and neither search can find a mechanism that wasn't among its routes.", "On our structures, mostly of non-metals, VASP's single points repeated 133 of r²SCAN+rVV10's barriers to 0.008 eV on average (1% of their mean size), and 159 reaction energies to 0.012 eV (1%). A finer k-mesh moved such values by under 0.01 eV on average (under 1%), and by 0.17 eV at most.", "Energies are electronic ones, extrapolated to no smearing, with no zero-point, thermal or entropy terms and no spin–orbit coupling. They hold for this slab and coverage, and the slab's size wasn't varied for this case."], "reacting_bonds": {"where_the_product's_search_began": "the two bonds swap partners", "bonds_to_form": ["Si85–Ge8", "Si86–H83"], "bonds_to_break": ["Si85–Si86", "Ge8–H83"]}, "outcome": "No path for this step was found, so the barrier is unknown. One search ended thus: “It reacted in another way first.” The product is the lowest that a separate search with the potential found, relaxed by DFT.", "values": [{"quantity": "barrier", "definition": "No path was found.", "eV": null}, {"quantity": "adsorption energy", "definition": "The energy of the adsorbed complex less that of the reactants apart. It's negative where the gas binds, before it reacts. Only places near the reacting sites were searched.", "eV": {"r²SCAN+rVV10": -0.34, "HSE06-D3(BJ)": -0.56, "rev-vdW-DF2": -0.37, "RPBE": 0.24, "ωB97M-V": -0.45}, "agreement": "The slab's 4 methods with dispersion agree on the sign, and span 0.22 eV, or 65% of r²SCAN+rVV10's value. RPBE, without dispersion, has the opposite sign to r²SCAN+rVV10."}, {"quantity": "reaction energy", "definition": "The energy of the products apart less that of the reactants apart. It's negative where the step releases energy.", "eV": {"r²SCAN+rVV10": -0.42, "HSE06-D3(BJ)": -0.65, "rev-vdW-DF2": -0.45, "RPBE": 0.34, "ωB97M-V": -0.56}, "agreement": "The slab's 4 methods with dispersion agree on the sign, and span 0.23 eV, or 55% of r²SCAN+rVV10's value. RPBE, without dispersion, has the opposite sign to r²SCAN+rVV10."}], "states": {"about": "All of these are r²SCAN+rVV10's, unless a key names another method. An atom's number is its place in the cell, and a bonded neighbour is any atom within about 1.3 times the sum of the covalent radii, which at a saddle can be a mere contact. Energies count from the surface before the step, with any arriving gas far away. Stiff vibrations are the harmonic ones above 1300 cm⁻¹, of the atoms around the reacting bonds alone. Bader's charges are left out where their basins were doubtful, and on a slab with covalent bonds between like atoms, where their signs can mislead. Löwdin's are on another scale, and are too positive by the electrons that their orbitals miss, as their mean shows. A slab's gap and edges are those of the whole thin slab at its k-points, surface states and underside included, so they aren't the material's own. Those points omit Γ, so they can overstate even the slab's gap, and serve only to compare states. Where a molecule has no bound empty level, its LUMO is a state of its box. The dipole is the whole cell's, and is positive where its positive end is on top.", "in_order": [{"state": "the surface before the step", "is": "a minimum", "lengths_Å": {"Ge8–H83": 1.54}, "stiff_vibrations_per_cm": [2041], "bonded_neighbours_Å": {"Ge8": "H83 1.54, Ge5 2.43, Ge4 2.43, Ge20 2.44", "H83": "Ge8 1.54"}, "loewdin_charges_e": {"Ge8": 0.09, "H83": -0.02, "mean of all atoms": 0.03}, "gap_eV": {"r²SCAN+rVV10": 2.12, "HSE06-D3(BJ)": 2.48}, "band_edges_from_the_vacuum_eV": {"r²SCAN+rVV10": {"highest_filled": -4.96, "lowest_empty": -2.84}, "HSE06-D3(BJ)": {"highest_filled": -5.13, "lowest_empty": -2.65}}, "dipole_e_Å": 0.01}, {"state": "the arriving gas", "is": "a molecule of Si₅H₁₂", "lengths_Å": {"Si85–Si86": 2.34}, "stiff_vibrations_per_cm": [2206, 2215, 2215], "bonded_neighbours_Å": {"Si85": "Si94 2.34, Si98 2.34, Si90 2.34, Si86 2.34", "Si86": "H88 1.49, H89 1.49, H87 1.49, Si85 2.34"}, "loewdin_charges_e": {"Si85": -0.07, "Si86": 0.41, "mean of all atoms": 0.05}, "homo_lumo_gap_eV": {"r²SCAN+rVV10": 6.25, "HSE06-D3(BJ)": 6.84}}, {"state": "the adsorbed complex", "is": "a minimum off the path, the lowest that was found with the gas whole, which may lie at another site", "energy_eV": -0.34, "lengths_Å": {"Si85–Si86": 2.34, "H92–Ge4": 3.14, "H88–Ge5": 3.2}, "stiff_vibrations_per_cm": [2044, 2201, 2209, 2224], "bonded_neighbours_Å": {"Ge4": "H84 1.54, Ge7 2.43, Ge8 2.43, Ge16 2.44", "Ge5": "H76 1.54, Ge9 2.43, Ge8 2.43, Ge17 2.44", "Si85": "Si98 2.34, Si94 2.34, Si86 2.34, Si90 2.34", "Si86": "H88 1.48, H89 1.49, H87 1.49, Si85 2.34", "H88": "Si86 1.48", "H92": "Si90 1.48"}, "loewdin_charges_e": {"Ge4": 0.09, "Ge5": 0.09, "Si85": -0.07, "Si86": 0.41, "H88": -0.09, "H92": -0.09, "mean of all atoms": 0.03}, "gap_eV": {"r²SCAN+rVV10": 2.12, "HSE06-D3(BJ)": 2.48}, "dipole_e_Å": 0.02}, {"state": "the surface after the step", "is": "a minimum", "lengths_Å": {"Si85–Ge8": 2.43}, "bonded_neighbours_Å": {"Ge8": "Si85 2.43, Ge4 2.45, Ge5 2.45, Ge20 2.47", "Si85": "Si94 2.34, Si90 2.35, Si98 2.35, Ge8 2.43"}, "loewdin_charges_e": {"Ge8": 0.0, "Si85": -0.03, "mean of all atoms": 0.03}, "gap_eV": {"r²SCAN+rVV10": 2.09, "HSE06-D3(BJ)": 2.45}, "band_edges_from_the_vacuum_eV": {"r²SCAN+rVV10": {"highest_filled": -5.1, "lowest_empty": -3.01}, "HSE06-D3(BJ)": {"highest_filled": -5.28, "lowest_empty": -2.83}}, "dipole_e_Å": -0.1}, {"state": "the leaving gas", "is": "a molecule of SiH₄", "lengths_Å": {"Si86–H83": 1.48}, "stiff_vibrations_per_cm": [2237, 2242, 2243, 2243], "bonded_neighbours_Å": {"H83": "Si86 1.48", "Si86": "H87 1.48, H88 1.48, H83 1.48, H89 1.48"}, "loewdin_charges_e": {"H83": -0.08, "Si86": 0.56, "mean of all atoms": 0.05}, "homo_lumo_gap_eV": {"r²SCAN+rVV10": 8.81, "HSE06-D3(BJ)": 9.02}}]}, "structures": {"about": "Positions in Å of the reacting groups and the atoms that hold them, with the vacuum along +z. The slab is periodic in its plane, so two bonded atoms may be printed a cell apart. The minima and saddles are r²SCAN+rVV10's.", "the surface before the step": "Ge4 2.00 4.26 15.19; Ge5 6.00 4.26 15.19; Ge8 4.00 5.64 15.19; Ge20 4.00 7.07 13.22; H83 4.00 6.54 16.45", "the surface after the step": "Ge4 2.00 4.25 15.19; Ge5 5.99 4.25 15.17; Ge8 3.99 5.66 15.33; Ge20 4.00 7.08 13.30; Si85 3.91 6.41 17.63; Si90 5.01 4.73 18.86; H91 6.47 4.73 18.59; H92 4.79 5.01 20.30; H93 4.46 3.38 18.55; Si94 4.81 8.34 18.61; H95 4.38 8.24 20.03; H96 6.29 8.37 18.58; H97 4.27 9.61 18.06; Si98 1.80 6.36 18.67; H99 2.08 6.34 20.13; H100 0.98 7.57 18.38; H101 1.01 5.15 18.33"}, "run_times": ["relaxations with the learned potential PET-MAD and D3(BJ) (84 atoms): 24 s on 8 vCPUs (AMD EPYC).", "search for the step's paths with the learned potential PET-MAD and D3(BJ), 2 runs (101 atoms): 1,679 to 5,724 s each on 16 vCPUs (AMD EPYC, Intel Xeon).", "r²SCAN+rVV10 relaxation in our DFT code, with the learned potential PET-MAD choosing the steps, 5 runs (84 to 101 atoms): 111 to 165 s each on 16 vCPUs (AMD EPYC, Intel Xeon).", "r²SCAN+rVV10 single point in our DFT code, with a search for lower electronic states, 5 runs (84 to 101 atoms): 153 to 276 s each on 16 vCPUs (AMD EPYC, Intel Xeon).", "r²SCAN+rVV10 relaxation of a molecule in our DFT code, with the learned potential PET-MAD choosing the steps, 2 runs (5 to 17 atoms): 15 to 81 s each on 8 vCPUs (AMD EPYC, Intel Xeon).", "r²SCAN+rVV10 single point of a molecule in our DFT code, with a search for lower electronic states, 2 runs (5 to 17 atoms): 34 to 62 s each on 8 vCPUs (Intel Xeon).", "r²SCAN+rVV10 search for saddles and their ends in our DFT code, with the learned potential PET-MAD choosing the steps, 2 runs (101 atoms): 16,454 to 18,376 s each on 16 vCPUs (AMD EPYC, Intel Xeon).", "search for the lowest product with the learned potential PET-MAD and D3(BJ) (101 atoms): 296 s on 16 vCPUs (AMD EPYC).", "rev-vdW-DF2 single point of a molecule in our DFT code, with a search for lower electronic states, 2 runs (5 to 17 atoms): 23 to 40 s each on 8 vCPUs (Intel Xeon).", "RPBE single point of a molecule in our DFT code, with a search for lower electronic states, 2 runs (5 to 17 atoms): 12 to 18 s each on 8 vCPUs (Intel Xeon).", "HSE06-D3(BJ) single point of a molecule in our DFT code, with a search for lower electronic states, 2 runs (5 to 17 atoms): 24 to 49 s each on 8 vCPUs (Intel Xeon).", "ωB97M-V single point of a molecule in our DFT code, with a search for lower electronic states, 2 runs (5 to 17 atoms): 54 to 479 s each on 8 vCPUs (AMD EPYC 9755, Intel Xeon).", "rev-vdW-DF2 single point in our DFT code, with a search for lower electronic states, 4 runs (84 to 101 atoms): 72 to 264 s each on 16 vCPUs (AMD EPYC, Intel Xeon Platinum 8488C).", "RPBE single point in our DFT code, with a search for lower electronic states, 4 runs (84 to 101 atoms): 92 to 157 s each on 16 vCPUs (AMD EPYC, AMD EPYC 9755, Intel Xeon 6975P-C).", "HSE06-D3(BJ) single point in our DFT code, with a search for lower electronic states (84 atoms): 20 s on one H200.", "ωB97M-V single point in our DFT code, with a search for lower electronic states (84 atoms): 64 s on one H200.", "HSE06-D3(BJ) single point in our DFT code, with a search for lower electronic states, 3 runs (96 to 101 atoms): 25 to 28 s each on one H100.", "ωB97M-V single point in our DFT code, with a search for lower electronic states, 3 runs (96 to 101 atoms): 71 to 73 s each on one H100.", "r²SCAN+rVV10 force constants by finite differences in our DFT code, 4 runs (84 to 101 atoms): 768 to 2,226 s each on 16 vCPUs (AMD EPYC, AMD EPYC 9755, Intel Xeon 6975P-C).", "r²SCAN+rVV10 force constants by finite differences in our DFT code, 2 runs (5 to 17 atoms): 92 to 520 s each on 8 vCPUs (AMD EPYC 9755, Intel Xeon)."]}